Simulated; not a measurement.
{"formula": "Cs2PdCl4", "space_group": "P4/mmm", "property": "large polarons", "method": {"name": "r²SCAN+rVV10, by Fröhlich's model and Feynman's solution of it, from the band masses, the Born charges and the vibrations at Γ, with the response to a field in r²SCAN", "program": "dft", "known_error": "In our tests on six simple semiconductors and halides, the electrons' coupling lay within 20% of the value that follows from measurements in five (listed by Devreese, arXiv:cond-mat/0004497) and was half of it in CuCl (whose measured phonon we took from memory), and holes, edges of d or f bands and compounds of Pb, Bi or Po weren't tested."}, "notes": ["Masses are in electron masses, at the polar phonons' energy from each band edge, and α is the Fröhlich coupling. The model leaves out short-range forces, which can trap a carrier whatever its α.", "The remaining notes are on the crystal's structure and ground state.", "In our tests on compounds of Rh, Ir, Pd, Pt or Au with oxygen or a halogen, the gap in r²SCAN+rVV10 was typically 30 to 50% narrower than HSE06's, which may itself be too wide."], "structure": {"cell": {"a": 7.396, "c": 4.604}, "sites": [["Cs", "2e", 0, 0.5, 0.5], ["Pd", "1a", 0, 0, 0], ["Cl", "4j", 0.2218, 0.2218, 0]], "relaxed_in": "r²SCAN+rVV10", "starting_structure": "a measured one from the Crystallography Open Database"}, "values": {"electron_frohlich_coupling": 6.55, "electron_polaron_binding_meV": null, "electron_polaron_mass_m_e": null, "hole_frohlich_coupling": null, "hole_polaron_binding_meV": null, "hole_polaron_mass_m_e": null, "mean_longitudinal_polar_phonon_meV": 14}, "ground_state": {"method": "r²SCAN+rVV10", "program": "dft", "energy_above_hull_meV_per_atom": 8, "magnetic_order": "none"}, "notes_on_the_results": {"notes": ["ε∞ is 2.61 and ε₀ is 4.36, and 1/ε∞ − 1/ε₀, as a mean over directions, is 0.154. The longitudinal polar modes that screen most lie between 11 and 40 meV. One mean stands for them only roughly.", "Electrons, at M: the conductivity mass is 1.4, and α uses ⟨√m⟩² = 1.8. Summed over the polar modes, α is 6.55, and with a mean phonon of 15 meV the length √(ħ/2mω) is 12.0 Å. The polaron is bound by 109 meV, and its mass is 69. With the band's anisotropy, the coupling is taken to add to the polaron's mass as α = 8.59 would in a round band. By direction and band, the masses run from about 0.96 to 15 or more, so one mass stands for them only roughly. The polaron's binding and mass count as no value, since so strongly coupled a carrier may well trap itself and hop, which a large polaron's model doesn't describe. At 0.68 Å⁻¹ from this edge the band is still within 0.04 eV of it, where even the heaviest fitted mass would put it 0.12 eV away. So the band is flatter along that way than the model takes it to be, or has another valley there, and these carriers' values are rough.", "Holes, at M: the conductivity mass is 5.3, and α uses ⟨√m⟩² = 5.6, over 2 bands. Summed over the polar modes, α is 11.43, and with a mean phonon of 14 meV the length √(ħ/2mω) is 6.9 Å. The polaron is bound by 240 meV, and its mass is 1700. The bands' mixing, which is left out, would make the polaron heavier. The polaron's binding and mass are unsure, since so strongly coupled a carrier may well trap itself and hop, which a large polaron's model doesn't describe. None of these numbers for the holes counts as a value, since in r²SCAN+rVV10 another valley at Z, or a flat stretch of the band, lies within 0.05 eV of their edge, and the model leaves that out."]}, "run_times": {"this_property": ["r²SCAN+rVV10 finite-difference Γ-point phonons with their ground state (7 atoms, 54 k-points): 18 s on 16 vCPUs (Intel Xeon).", "r²SCAN DFPT permittivity and Born charges with their ground state (7 atoms, 54 k-points, further k-points of its own for the field's response): 17 s on 4 vCPUs (AMD EPYC).", "r²SCAN+rVV10 single point with band energies, 4 runs (7 atoms, 45 k-points): from 10 s to 20 s (both of those: bands at 6 k-points) on 4 vCPUs (Intel Xeon), summing to 63 s.", "Together these used 10 vCPU-minutes."]}}